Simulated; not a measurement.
{"formula": "Fe5Si2B", "space_group": "I4/mcm", "property": "pair of antisites", "of": {"defect": "B and Si on each other's sites", "charge": 0}, "method": {"name": "r²SCAN supercell, relaxed in a fixed cell", "program": "dft", "known_error": "It wasn't checked against measurement; in seven tests a larger cell changed it by up to 0.34 eV, and may change it by more where the two atoms aren't neighbours or leave their sites."}, "notes": ["Those differ slightly, which adds to the error of any difference between the runs, and can by itself fail a check.", "Two nearby atoms of unlike elements, from among B, Fe and Si, were exchanged in an antiferromagnetic supercell of 96 atoms that repeats every 9.0 Å, and all atoms were relaxed in the fixed cell.", "An element's sites are numbered in the order in which the structure lists them.", "The remaining notes are on the crystal's structure and ground state.", "r²SCAN puts the magnetic metals Cr, Fe and Co too low in energy beside many of their compounds, so one that has been made can seem unstable, most of all where that element is among its competing phases.", "r²SCAN can give a metal moments that are too large, or that the real one lacks, and can choose the wrong order."], "values": {"energy_to_exchange_two_nearby_atoms_eV": 0.61}, "structure": {"cell": {"a": 8.72, "c": 4.414}, "sites": [["Fe", "4b", 0, 0.5, 0.25], ["Fe", "16k", 0.0692, 0.2092, 0], ["Si", "8h", 0.1692, 0.6692, 0], ["B", "4a", 0, 0, 0.25]], "relaxed_in": "r²SCAN", "starting_structure": "a calculated one from the Materials Project"}, "ground_state": {"method": "r²SCAN", "program": "dft", "energy_above_hull_meV_per_atom": 45, "magnetic_order": "antiferromagnetic"}, "notes_on_the_results": {"notes": ["The cheapest pair that stays exchanged is B–Si (3.42 Å), whose exchange takes 0.61 eV.", "The mean distance to the atoms that were nearest to each site goes from 2.21 to 2.32 Å with Si on B's site (8 Fe and 2 B) and from 2.33 to 2.19 Å with B on Si's site (6 Fe).", "It has a net moment of 1.31 μB.", "The swap is set against the supercell relaxed without it, which lies 0.16 eV under the undistorted crystal. A learned potential (PET-OMat) gave DFT its first guesses. It also pushed the atoms around this pair to look for other minima, and the lowest that it reached in that way led DFT to the same energy as another starting structure. Also relaxed: another B–Si (3.42 Å), 0.10 eV higher; Fe1–Si (2.36 Å), 0.69 eV higher; another Fe1–Si (2.36 Å), 1.04 eV higher; B–Fe1 (4.36 Å), 1.90 eV higher; B–Fe1 (4.89 Å), 1.92 eV higher; B–Fe2 (3.82 Å), 3.49 eV higher. Part of that comparison is only on the relaxation's coarser k-points. B–Fe2 (2.21 Å) doesn't count, since on relaxing one of the two atoms goes back to its own site. Further pairs were relaxed only with that potential, which puts Fe2–Si (2.33 Å), another Fe2–Si (2.33 Å), B–Fe2 (2.22 Å) and 4 more higher, though it can misrank them."]}, "run_times": {"this_property": ["The learned potential PET-OMat, relaxations of a supercell with an antisite pair, 2 runs (96 atoms): 45 s (14 defect positions) and 46 s (1 defect position) on 16 vCPUs.", "r²SCAN relaxation in a fixed cell, 11 runs (96 atoms, 16 k-points, spin-polarised): from 3.9 min (7 steps) to 13 min (14 steps) on 16 vCPUs (AMD EPYC), summing to 88 min.", "r²SCAN single point, with its SCF unconverged (96 atoms, 16 k-points, spin-polarised): 36 min on 16 vCPUs (AMD EPYC).", "r²SCAN single point (96 atoms, 16 k-points, spin-polarised): 88 min on 32 vCPUs (Intel Xeon).", "r²SCAN single point, 7 runs (spin-polarised): from 13 s (32 atoms, 48 k-points) to 3.0 min (96 atoms, 16 k-points) on 16 vCPUs (AMD EPYC), summing to 14 min.", "r²SCAN single point, 5 runs (96 atoms, 150 k-points, spin-polarised): 7.4 to 33 min each on 32 vCPUs, summing to 1.8 h.", "Together these used 140 vCPU-hours.", "Its runs, timed or not, include those on the perfect crystal."]}}